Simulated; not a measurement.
{"formula": "CaSc2Ni9", "space_group": "R-3m", "property": "plasma frequency and Fermi velocity", "method": {"name": "r²SCAN", "program": "The DFT code and BoltzTraP2 26.3.1", "known_error": "In our tests on 28 metals, its plasma frequencies missed the measured ones by 13% in the median and were mostly too high, most of all in the magnets Fe and FeSn, at 1.7 and 2.6 times the measured."}, "notes": ["BoltzTraP2 interpolated the bands from 396 irreducible k-points. The sums over the Fermi surface are at 300 K, without spin–orbit coupling. The plasma frequency is Drude's, unscreened. All electrons are taken to have one mean free path λ, which isn't calculated. Correlations that make electrons heavier are left out.", "These are the figures of the magnetic order that is given, and can change much with that order."], "caution": "The crystal's structure or ground state is in some doubt; see the notes after the results.", "structure": {"cell": {"a": 4.847, "c": 23.497}, "sites": [["Ca", "3a", 0, 0, 0], ["Sc", "6c", 0, 0, 0.1403], ["Ni", "3b", 0, 0, 0.5], ["Ni", "6c", 0, 0, 0.3332], ["Ni", "18h", 0.165, 0.835, 0.249]], "relaxed_in": "r²SCAN", "starting_structure": "a calculated one from the Open Quantum Materials Database"}, "values": {"plasma_frequency_eV": 3.04, "rms_fermi_velocity_1e5_m_per_s": 2.58, "resistivity_times_mean_free_path_1e-16_ohm_m2": 15.1, "lowest_plasma_frequency_eV": 2.33, "highest_plasma_frequency_eV": 3.34, "resistivity_times_mean_free_path_along_best_axis_1e-16_ohm_m2": 13.2, "resistivity_times_mean_free_path_along_worst_axis_1e-16_ohm_m2": 21.2, "spin_polarisation_of_current_percent": 1}, "ground_state": {"method": "r²SCAN", "program": "dft", "energy_above_hull_meV_per_atom": 0, "magnetic_order": "ferromagnetic"}, "notes_on_the_results": {"notes": ["The plasma frequency is 3.34 eV in the ab plane and 2.33 along c, with a root mean square of 3.04.", "The resistivity times λ is 13.2 × 10⁻¹⁶ Ω m² in the ab plane and 21.2 along c, with a harmonic mean of 15.1.", "The mean plasma frequency is 2.16 eV for the majority spin and 2.14 eV for the minority spin, which add in squares. In these sums the two spins have 0.21 and 0.50 states per eV and atom, with root-mean-square velocities of 3.36 and 2.16 × 10⁵ m/s. With one relaxation time, the current's spin polarisation is 1%, in favour of the majority spin.", "The remaining notes are on the crystal's structure and ground state.", "DFT often gives a metal weak moments that the real one lacks, so this one's may not be real."]}, "run_times": {"this_property": ["r²SCAN single point with band energies, 5 runs (12 atoms, 784 k-points, spin-polarised): from 26 s (bands at 58 k-points) to 62 s (bands at 320 k-points) on 16 vCPUs (AMD EPYC), summing to 3.7 min.", "BoltzTraP2, band interpolation and Boltzmann transport, 3 runs (12 atoms): from 6 s (17 bands, 58 irreducible k-points) to 9 s (18 bands, 396 irreducible k-points) on 4 vCPUs (AMD EPYC), summing to 22 s.", "Together these used 61 vCPU-minutes."]}}